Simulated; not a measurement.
{"fragment": "CH2CCHCCH", "formula": "C5H4", "face": "Mo(111)", "about": "Part of a network of reactions for the thermal atomic layer deposition of Mo on itself. The slab was cut from the crystal at rev-vdW-DF2's lattice (a = 3.149 Å), and is 9.7 Å thick, with its lowest 50% of atoms held. In rev-vdW-DF2 its surface energy is 8% above that of the lowest face that was tried, (110). In rev-vdW-DF2's tests of this slab with Cl, CO and an adatom, a finer k-mesh than the energies' moved an energy of adsorption by up to 0.03 eV (1.5%), a wider cell (where the site was the same) by 0.010 eV (0.6%), and more held layers by 0.06 eV (3.7%), where the percentages are of those energies' mean size.", "method": "Plane-wave PAW DFT. rev-vdW-DF2 made the structures and vibrations, from starts that learned potentials proposed, and r²SCAN+rVV10, optB88-vdW and RPBE are single points on those structures. optB88-vdW is close kin to rev-vdW-DF2, so their agreement shows little, and RPBE has no dispersion, so it binds large fragments too weakly. A star marks what is adsorbed. Each fragment is alone in its cell on a clean face, where a film that grows is crowded and rough. Energies are electronic, with no zero-point energy unless they say so. The slab is Mo84, with its lowest 42 atoms held, in a cell of 1.20 nm² by 25 Å, with a dipole correction. Its k-mesh is 2×2 shifted for structures and 3×3 shifted for energies, which are extrapolated from a Gaussian smearing of 0.2 eV. Each energy had a search for lower electronic states. rev-vdW-DF2's also tested for a magnet, and the other methods have spin only where it found one. Free molecules and solids were relaxed in rev-vdW-DF2 too, in cells and meshes of their own, and each method has one cutoff for them and the slab. Atoms count as bonded within 1.22 times the sum of their covalent radii plus 0.1 Å, and hollows of different stacking aren't told apart. Wavenumbers are with the slab held still, so by the reduced mass the stretch of a bond to one of its atoms is too low, by up to about half where that atom is much the lighter.", "search": "The learned potential PET-MAD relaxed 112 starts, which were made by docking it at random sites. It then tried 96 changes to the lowest. Another learned potential relaxed 144 more starts. DFT relaxed 5 of the proposed structures.", "known_errors": ["Against 9 binding energies of H, O and small molecules on Ru, Rh and Ir, derived from measurements, the mean absolute error was 0.33 eV (29% of the mean size) in rev-vdW-DF2, 0.49 (43%) in r²SCAN+rVV10, 0.33 (29%) in optB88-vdW and 0.29 (25%) in RPBE. In rev-vdW-DF2, all of them were too strong. RPBE's error is mostly that of NH₃ and two alkanes, which it binds too weakly or not at all. In rev-vdW-DF2, 7 differences between them of over 0.2 eV (0.61 on average) were 25% off, and 100% had the right sign. So rev-vdW-DF2 missed our pass mark (0.2 eV and 25%, with differences under 50% off and 85% right in sign). Trends between faces are barely tested. No measured case had a halogen, a precursor or a large ligand, or was on Mo or a compound.", "A random 75 early fragments were searched again, about three times as hard and from another seed. In rev-vdW-DF2 that found a state over 0.1 eV lower (3% of a mean formation energy) in 6 of them, by at most 0.8 eV. The larger ones among them had had about 50 to 65 starts on PET-MAD, where later ones have 112."], "first_starts_that_became_something_else_on_PET-MAD": {"CH2C(CH)CHC*": 1, "CH2CCHCC* + H*": 1}, "adsorption_energy_eV": {"reaction": "CH2CCHCCH(g) → CH2CCHCCH*", "rev-vdW-DF2": -5.31, "r²SCAN+rVV10": -5.79, "optB88-vdW": -4.93, "RPBE": -3.68, "range": "2.11 eV, 43% of their mean size (0.86 eV without RPBE)", "signs": "agree"}, "formation_energy_eV": {"reaction": "5 CH4(g) → CH2CCHCCH* + 8 H2(g)", "rev-vdW-DF2": 4.06, "r²SCAN+rVV10": 4.54, "optB88-vdW": 4.3, "RPBE": 5.97, "range": "1.91 eV, 40% of their mean size (0.48 eV without RPBE)", "signs": "agree"}, "desorption": {"about": "Whole, by detailed balance with an ideal gas, assuming that every collision sticks with no barrier, on 15 sites a nm². It may react sooner. The adsorbate's atoms vibrate harmonically on a rigid slab, with imaginary modes and those under 50 cm⁻¹ raised to that, which understates the entropy of what is loosely bound.", "°C": [200, 300, 400], "rev-vdW-DF2_zero_point_change_on_adsorbing_eV": -0.02, "free_energy_of_adsorption_at_10_Pa_eV": {"rev-vdW-DF2": [-3.82, -3.49, -3.17], "r²SCAN+rVV10": [-4.3, -3.98, -3.65], "optB88-vdW": [-3.44, -3.12, -2.79], "RPBE": [-2.19, -1.87, -1.54]}, "log10_rate_constant_per_s": {"rev-vdW-DF2": [-36.7, -26.7, -19.8], "r²SCAN+rVV10": [-41.8, -31.0, -23.4], "optB88-vdW": [-32.7, -23.4, -17.0], "RPBE": [-19.3, -12.4, -7.6], "range": [22.5, 18.6, 15.8], "range_without_RPBE": [9.1, 7.6, 6.4]}}, "in_rev-vdW-DF2": {"bonded": "C to 4 Mo (×2); H to 1 Mo; C to 1 Mo; C to 2 Mo (×2)", "bonds_to_the_slab_Å": {"C1–Mo(s)": [2.15, 2.23, 2.26, 2.31], "H2–Mo(s)": [2.13], "C3–Mo(s)": [2.31, 2.34, 2.35, 2.41], "C4–Mo(s)": [2.18], "C6–Mo(s)": [2.07, 2.4], "C7–Mo(s)": [2.36, 2.43]}, "own_bonds_Å": {"C1–H2": 1.14, "C1–C3": 1.5, "C3–C4": 1.51, "C4–H5": 1.1, "C4–C6": 1.42, "C6–C7": 1.47, "C7–H8": 1.1, "C7–H9": 1.1}, "bader_charge_e": -2.23, "bader_charges_e": {"C1": -0.75, "H2": -0.01, "C3": -0.58, "C4": -0.18, "H5": 0.05, "C6": -0.47, "C7": -0.33, "H8": 0.01, "H9": 0.02}, "work_function_eV": {"clean": 4.27, "with_it": 4.06}, "d_band_centre_of_the_bonded_atoms_when_clean_eV": -0.16, "largest_move_of_a_slab_atom_Å": 0.18, "wavenumbers_cm-1": "168 234 280 318 353 360 393 450 509 544 598 644 719 752 824 840 936 978 1017 1090 1143 1323 1362 2490 2879 2947 3018", "poses_and_their_eV_above_it_on_the_structures_mesh": [["C to 4 Mo (×2); H to 1 Mo; C to 1 Mo; C to 2 Mo (×2)", 0.0], ["C to 4 Mo (×2); H to 1 Mo; C to 1 Mo; C to 3 Mo; C to 2 Mo", 0.0], ["C to 2 Mo (×3); C to 4 Mo; C to 1 Mo", 0.15], ["C to 3 Mo (×2); C to 1 Mo; C to 2 Mo (×2)", 0.16], ["C to 4 Mo (×2); C to 2 Mo; C to 3 Mo; C to 1 Mo", 0.16]], "structure_Å": "C1 0.00 0.00 0.57; H2 -0.35 -0.59 1.49; C3 1.44 0.37 0.77; C4 2.07 -0.62 1.73; H5 2.42 -0.32 2.72; C6 1.87 -1.96 1.29; C7 2.31 -3.31 1.66; H8 3.32 -3.38 2.10; H9 1.56 -3.88 2.24; Mo(s) 1.00 -0.26 -1.44; Mo(s) -1.68 0.29 -0.73; Mo(s) -0.66 -2.16 0.07; Mo(s) 0.17 2.16 0.05; Mo(s) 2.70 1.76 -0.64; Mo(s) 3.50 -0.67 0.08; Mo(s) 1.86 -2.80 -0.60; Mo(s) 2.66 -5.12 0.07"}, "run_times": ["a search for a fragment's poses with the learned potential PET-MAD (93 atoms): 1,196 s on 16 vCPUs (Intel Xeon).", "relaxations with a learned potential, and not DFT (93 atoms): 26 s on one shared H100.", "rev-vdW-DF2 relaxation of a slab, 6 runs (84 to 93 atoms): 71 to 677 s each on 16 vCPUs (AMD EPYC, Intel Xeon).", "rev-vdW-DF2 single point on a slab, with a search for lower electronic states, 3 runs (84 to 93 atoms): 55 to 929 s each on 16 vCPUs (AMD EPYC, Intel Xeon).", "r²SCAN+rVV10 single point on a slab, with a search for lower electronic states, 2 runs (84 to 93 atoms): 183 to 703 s each on 16 vCPUs (AMD EPYC, Intel Xeon).", "optB88-vdW single point on a slab, with a search for lower electronic states, 2 runs (84 to 93 atoms): 81 to 215 s each on 16 vCPUs (Intel Xeon).", "RPBE single point on a slab, with a search for lower electronic states, 2 runs (84 to 93 atoms): 59 to 168 s each on 16 vCPUs (AMD EPYC, Intel Xeon).", "rev-vdW-DF2 force constants of an adsorbate by finite differences in the DFT code, 2 runs (93 atoms): 471 to 557 s each on 16 vCPUs (AMD EPYC)."]}